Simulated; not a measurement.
{"formula": "CaH2", "space_group": "Pnma", "property": "point defect", "of": {"defect": "interstitial Li"}, "method": {"name": "r²SCAN supercell at one k-point, searched from several starting structures in PBEsol, corrected for its size, and set against HSE06's band edges", "program": "VASP 6.6.1, with our DFT code for the band edges and the permittivity, and pydefect 0.10.1 for the correction"}, "notes": ["Charges from +1 to −1 were calculated, in a supercell of 72 atoms whose images lie 9.6 Å apart. There, at one mean-value k-point, away from Γ, VASP relaxed eight defect structures with PBEsol, and then, with r²SCAN, the best at each charge that the defect held. A relaxation stops, often at its first step in the second functional, once it is predicted to gain under 4 meV more in the first or 8 meV in the second, and that gain is counted. One that runs out of steps may have up to 50 meV left. The size correction (after Kumagai and Oba) uses a static permittivity of 10.5 to 11.1 by axis.", "Only its likeliest places were calculated, so a lower one may have been missed. Only the nearest neighbours are listed, so longer bonds may be left out. HSE06 often makes so wide a gap too narrow, by a few tenths of an eV or, in the widest, by over 2 eV, so levels may lie further from one edge or both than is given, and one just inside the true gap may be missed. The edges' error also passes into the formation energies of charged states, and of those with a shallow or localised carrier.", "The remaining notes are on the crystal's structure and ground state.", "The gap in r²SCAN is typically 20 to 30% too narrow, by our tests."], "caution": "The crystal's structure or ground state is in some doubt; see the notes after the results.", "values": {"host_band_gap_eV": 4.05, "stable_charges": [1, 0], "transition_levels": [{"charges": "+1/0", "above_valence_band_eV": 3.97, "below_conduction_band_eV": 0.08, "kind": "shallow donor"}], "formation_energy_with_fermi_level_at_valence_band_top_eV": {"+1": -1.56, "0": 2.41}, "formation_energy_with_fermi_level_in_mid_gap_eV": 0.47, "growth_for_these_energies": {"favours_the_defect": "most", "chemical_potentials_from_elements_at_0_K_eV": {"Li": 0.0}, "in_equilibrium_with": ["elemental Li"]}}, "structure": {"cell": {"a": 5.888, "b": 3.555, "c": 6.759}, "sites": [["Ca", "4c", 0.2392, 0.25, 0.1111], ["H", "4c", 0.3557, 0.25, 0.4278], ["H", "4c", 0.4737, 0.25, 0.8238]], "relaxed_in": "r²SCAN", "starting_structure": "a measured one from the Crystallography Open Database"}, "ground_state": {"method": "r²SCAN", "program": "our DFT code", "energy_above_hull_meV_per_atom": 0, "magnetic_order": "none"}, "notes_on_the_results": {"notes": ["Aligned by the mean electrostatic potential, HSE06's valence-band top lies 0.34 eV below r²SCAN's, and its conduction-band bottom 0.21 eV above r²SCAN's, whose gap is 3.50 eV with the supercell's settings. Unless it is said below, a deep level stays put while those edges move, so its depth changes by that edge's shift.", "The level (+1/0) is shallow: no deeper state of its electron was found by a search that began in PBEsol, and a hydrogen-like model with a calculated band mass of 0.74 free-electron masses binds it by roughly 0.085 eV.", "At a charge of +1, it has 5 H at 1.64 to 1.95 Å.", "With the Fermi level less than 1.56 eV above the valence-band top its energy is below zero, so it would form until it had pushed the Fermi level back.", "The remaining notes are on the crystal's structure and ground state.", "Only estimates put some other structures of this formula higher, so one may still be lower. They rest partly on a stored DFT result in VASP's r²SCAN, shifted by a fit to the scale of our DFT code's r²SCAN, and partly on a structure that a learned potential relaxed, and DFT didn't."], "on_the_method": {"known_error": "This sort of defect wasn't checked systematically, but donors' levels deeper than 0.1 eV were 0.4 eV from measured ones on average, and anion vacancies' 0.6 eV; formation energies were 0.5 eV off for Schottky and Frenkel pairs, nearly all in halides, and a like calculation of neutral oxygen vacancies was 0.8 eV off."}}, "run_times": {"this_property": ["Our DFT code, r²SCAN single point (12 atoms, 60 k-points): 5 s on 4 vCPUs (AMD EPYC).", "Our DFT code, HSE06 single point with band energies (12 atoms, 54 k-points, bands at 5 k-points): 27 s on 16 vCPUs (AMD EPYC).", "Our DFT code, r²SCAN single point with band energies (12 atoms, 160 k-points, bands at 4 k-points): 8 s on 4 vCPUs (AMD EPYC).", "Our DFT code, r²SCAN DFPT Γ-point phonons, permittivity and Born charges with their ground state (12 atoms, 60 k-points, further k-points of its own for the field's response): 12 s on 16 vCPUs (AMD EPYC).", "pydefect, finite-size charge corrections, 8 runs: 2 to 3 s each on 4 vCPUs (AMD EPYC), summing to 22 s.", "Its runs, timed or not, include those on the perfect crystal, and any on an element, but not those behind its hull of competing phases."]}}